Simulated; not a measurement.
{"molecule": "CpH", "what": "The cross section and rate for the ionisation of cyclopentadiene by electrons, with its polarisability, in the gas", "formula": "C5H6", "smiles": "C1=CCC=C1", "about": "Each species is calculated as one molecule in vacuum, in its lowest form found. Molecules are chosen to fill series, and some have never been made.", "series": ["The ions of unsaturated hydrocarbons, in the gas"], "method": {"structure": "The lowest form found of the neutral, a singlet, from starts that the learned potential OrbMol-v2 proposed. It was relaxed in ωB97X-D3(BJ), in PySCF.", "cross_section": "The binary-encounter-Bethe (BEB) model of Kim and Rudd (Phys. Rev. A 50, 3954), a formula with no fitted constant, on the binding and kinetic energies of Hartree–Fock orbitals from PySCF 2.15.1. Those are in def2-TZVP. The level with the largest share (100%) of the orbital that ωB97X-D3(BJ)'s ion lacks is moved to ωB97M-V's vertical ionisation energy, as is any that lies above that, and the others keep Hartree–Fock's energies, which are often too deep. The rates depend strongly on those levels, so they're rougher than the peak. It's the total over all the ions that a collision gives, but leaves out excitation followed by autoionisation. Orbitals of like energies are listed together.", "on_G₀W₀'s_levels": "The same sum, on ωB97X-D3(BJ)'s orbitals in that basis, with their binding energies from PySCF's G₀W₀ (density-fitted, by analytic continuation), and with no level moved. Each estimates a band of the photoelectron spectrum, without spin–orbit coupling, though beyond about 20 eV a real band often breaks up into satellites. Levels that DFT puts deeper than 40 eV only keep DFT's energies, and are marked so. A level's make-up is Löwdin's, in the free atoms' orbitals.", "dipole_and_polarisability": "ωB97M-V without its VV10 term, in PySCF, with all electrons in x2c-TZVPPall and diffuse functions. The polarisability is the electronic part alone, from the dipole in small static fields."}, "checks_against_measurements": ["On 13 measured peak cross sections of main-group molecules (etchants, CO2 and halides of Si, Ga, Ge and Sn), BEB on Hartree–Fock's levels is off by a mean of 1.54 Å² (20.6%), and it misses the limits that were set beforehand (20% in values, 50% in their differences, and 85% of those with the right sign). Its mean signed error is -9.8%, and its largest is 3.71 Å². Its differences between related molecules are 38% off, and 10 of the 11 that are clearly not zero have the right sign. On those 13, BEB on G₀W₀'s levels is off by 22.7%, and misses the limits too. On 7 more (alcohols, oxides of nitrogen and C2H2), which are too few to judge, the two are off by 12.5% and 20.6%, or 16.1% and 19.5% with a rough value for SiMe4.", "The rates, and the cross sections away from the peak, aren't checked.", "On 240 measured photoelectron bands up to 20 eV, of 50 small closed-shell molecules with no metal (matched in order), G₀W₀ is off by a mean of 0.24 eV (1.6%) and at most 1.0 eV, which passes the limit of 3% that was set beforehand. On 58 measured first bands of closed shells, many with heavy atoms, G₀W₀ is off by a mean of 0.15 eV (1.3%) and at most 0.5 eV, which passes the limit of 3% that was set beforehand. Radicals' aren't checked.", "On 16 measured polarisabilities (of hydrides, halides, three metallocenes and OsO4), ωB97M-V is off by a mean of 0.31 Å³ (3.6%), which passes the limit of 6% that was set beforehand, as do its trends. Its mean signed error is -2.2%, and its largest is 0.93 Å³. Its differences between related molecules are 11% off, and 23 of the 23 that are clearly not zero have the right sign."], "vertical_ionisation_energy_eV": {"ωB97M-V": 8.51, "PBE0-D3(BJ)": 8.45, "r²SCAN-D4": 8.38, "B2GP-PLYP-D3(BJ)": 8.57, "CCSD(T)": 8.77}, "Hartree–Fock_orbitals_[binding_eV,kinetic_eV,electrons]": [[8.4, 29.2, 2, "moved to the ionisation energy"], [11.3, 26.7, 2], [13.7, 35.5, 4], [14.3, 37.7, 2], [15.3, 35.4, 2], [16.1, 24.4, 2], [18.9, 26.2, 2], [19.7, 34.9, 2], [20.5, 36.1, 2], [25.9, 38.7, 2], [26.2, 43.1, 2], [31.3, 38.4, 2], [305.4, 435.9, 10]], "BEB_cross_section_Å²": {"10 eV": 0.31, "12 eV": 0.798, "15 eV": 1.81, "20 eV": 4.06, "30 eV": 7.6, "50 eV": 10.6, "70 eV": 11.2, "100 eV": 10.9, "200 eV": 8.62, "500 eV": 5.04, "1000 eV": 3.05}, "its_peak": {"eV": 74, "Å²": 11.2}, "BEB_rate_coefficient_for_Maxwellian_electrons_m³_per_s": {"kT = 2 eV": {"value": 4.2e-16, "with_the_methods'_highest_and_lowest_ionisation_energies": [3.6e-16, 4.5e-16]}, "kT = 3 eV": {"value": 2.8e-15, "with_the_methods'_highest_and_lowest_ionisation_energies": [2.5e-15, 2.9e-15]}, "kT = 5 eV": {"value": 1.6e-14, "with_the_methods'_highest_and_lowest_ionisation_energies": [1.5e-14, 1.6e-14]}, "kT = 10 eV": {"value": 7.8e-14, "with_the_methods'_highest_and_lowest_ionisation_energies": [7.6e-14, 7.9e-14]}}, "on_G₀W₀'s_levels": {"G₀W₀_levels_[binding_eV,kinetic_eV,electrons,make-up]": [[8.6, 31.3, 2, "99% C 2p"], [11.0, 28.3, 2, "85% C 2p"], [12.7, 36.3, 4, "76% C 2p, 20% H 1s"], [13.2, 38.4, 2, "80% C 2p"], [14.0, 36.5, 2, "71% C 2p, 26% H 1s"], [15.1, 24.9, 2, "71% C 2p, 24% H 1s"], [17.3, 26.5, 2, "59% C 2p, 30% H 1s"], [17.8, 35.8, 2, "48% C 2p, 24% H 1s"], [18.4, 36.9, 2, "45% C 2p, 27% C 2s"], [22.6, 39.6, 2, "52% C 2s, 27% C 2p"], [22.7, 43.7, 2, "57% C 2s, 29% C 2p"], [26.7, 39.0, 2, "67% C 2s, 21% C 2p"], [279.4, 435.4, 10, "99% C 1s", "DFT's"]], "BEB_cross_section_Å²": {"10 eV": 0.261, "12 eV": 0.752, "15 eV": 2.04, "20 eV": 4.68, "30 eV": 8.65, "50 eV": 11.8, "70 eV": 12.4, "100 eV": 12.0, "200 eV": 9.42, "500 eV": 5.48, "1000 eV": 3.31}, "its_peak": {"eV": 72, "Å²": 12.4}, "BEB_rate_coefficient_for_Maxwellian_electrons_m³_per_s": {"kT = 2 eV": 4.2e-16, "kT = 3 eV": 2.9e-15, "kT = 5 eV": 1.8e-14, "kT = 10 eV": 8.8e-14}, "agreement": "Its first level, at 8.64 eV, is 2% above ωB97M-V's vertical ionisation energy. Its peak is 11% above that on Hartree–Fock's levels, and its rate at kT = 3 eV is 6% above theirs."}, "in_ωB97M-V": {"dipole_moment_D": 0.45, "mean_polarisability_Å³": 8.54}, "atoms_in_ωB97X-D3(BJ)_Å": "C 0.000 0.000 0.000; C -0.877 -1.004 0.137; C -2.265 -0.491 -0.121; C -2.037 0.962 -0.426; C -0.726 1.230 -0.354; H 1.074 -0.067 0.126; H -0.650 -2.031 0.392; H -2.744 -1.014 -0.958; H -2.920 -0.629 0.748; H -2.828 1.660 -0.665; H -0.260 2.193 -0.525", "run_times": ["ωB97X-D3(BJ) relaxations of a neutral species, with its vibrations, and its single points in four functionals and with spin–orbit coupling, and its ions at that structure, its Hartree–Fock orbitals and its dipole in small fields, in PySCF (11 atoms): 347 s on 4 vCPUs (AMD EPYC).", "ωB97X-D3(BJ) single points of a neutral and its cation, with the neutral's Hartree–Fock orbitals and G0W0 levels, in PySCF (11 atoms): 29 s on 4 vCPUs (AMD EPYC)."]}